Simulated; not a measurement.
{"formula": "HfTiO4", "space_group": "P2/c", "property": "doping limits", "method": {"name": "r²SCAN supercells of the charged native defects, at one k-point, corrected for their size, and set against HSE06's band edges", "program": "VASP 6.6.1, with our DFT code for the band edges and the permittivity, and pydefect 0.10.1 for the correction", "known_error": "Where two crystals' limits differed by 0.75 eV or more, the one with the lower value had reached the higher measured carrier density in 26 of 26 p-type pairs, mostly against three oxides, and 36 of 47 n-type ones, and in wide gaps the limits can be too hopeful by 0.7 eV or more."}, "notes": ["The limits are from vacancies of Hf, Ti and O; interstitial Hf, Ti and O; the antisites O on Hf, O on Ti, Hf on O and Ti on O. Net charges are in brackets, with any spin. With its electrons paired, each is taken at its usual charges, or, if it has none, at growing charges of both signs, up to one that is too great for it, and beyond 4 only as far as its ions' full charges lead. Unpaired electrons are tried where one of those states has a level for them. A listed state needn't be the defect's stable one anywhere in the gap, and at a high charge may include carriers that the host traps beside it. The supercell has 96 atoms, and its images lie 10.3 Å apart. There, at one mean-value k-point, away from Γ, VASP relaxed 78 defect structures with PBEsol, and then, with r²SCAN, each defect's best at each charge that it held. A relaxation stops, often at its first step in the second functional, once it is predicted to gain under 4 meV more in the first or 8 meV in the second, and that gain is counted. One that runs out of steps may have up to 50 meV left. The size correction (after Kumagai and Oba) uses a static permittivity of 19 to 44 by axis.", "A limit is the Fermi level at which the first of these native defects costs nothing, and says nothing of whether a dopant dissolves or is shallow.", "The remaining notes are on the crystal's structure and ground state.", "In a wide-gap oxide of Ti, V, Nb, Ta, Mo or W, the gap in r²SCAN is typically 0 to 15% below the measured edge of absorption, by our tests."], "caution": "Some of these results are doubtful; see the notes after them.", "structure": {"cell": {"a": 4.884, "b": 5.163, "c": 5.021, "beta": 97}, "sites": [["Hf", "2e", 0, 0.2369, 0.25], ["Ti", "2f", 0.5, 0.6971, 0.25], ["O", "4g", 0.2377, 0.0764, 0.5902], ["O", "4g", 0.2544, 0.4355, 0.9944]], "relaxed_in": "r²SCAN", "starting_structure": "a calculated one from the Alexandria database"}, "values": {"host_band_gap_eV": 4.83, "p_type_limit_above_valence_band_eV": 1.36, "n_type_limit_below_conduction_band_eV": 0.11, "growth_for_these_limits": "the best for each doping", "are_only_lower_bounds": true}, "ground_state": {"method": "r²SCAN", "program": "our DFT code", "energy_above_hull_meV_per_atom": 17, "magnetic_order": "none"}, "notes_on_the_results": {"notes": ["Aligned by the mean electrostatic potential, HSE06's valence-band top lies 0.69 eV below r²SCAN's, and its conduction-band bottom 0.63 eV above r²SCAN's, whose gap is 3.51 eV with the supercell's settings. These values leave out spin–orbit coupling, which hardly changes the ground state's gap. HSE06 can make a gap this wide too narrow, and both limits too hopeful. In our tests the limits were up to 0.7 eV too hopeful in main-group oxides and nitrides, and the gaps fell shortest in salts, while those of titanates and a tantalate were about right. The chemical potentials are bounded by the crystal's competing phases, calculated in our DFT code with r²SCAN at 0 K, and by O₂ at 1000 K and 1 bar, with free energies from CODATA and the NIST-JANAF tables. Any lower form of its own formula is ignored. These energies put the crystal 17 meV per atom above its competing phases of other formulas, which is within the functional's error, so it is taken as level with them, which narrows the chemical potentials' range or fixes them.", "p-type limit: 1.36 eV, counted from the valence-band top into the gap. With the Fermi level there, the O vacancy (2+) costs nothing. This is with chemical potentials, counted from the elements at 0 K, of −9.21 eV for Hf, −7.78 eV for Ti and −1.10 eV for O, in equilibrium with O₂ gas at 1000 K and 1 bar, solid HfO₂ from the Materials Project and solid TiO₂ from the Materials Project.", "In that growth, with the Fermi level at the valence-band top, the formation energies, in the order in which the donors would pin it, are −2.71 eV for the O vacancy (2+), −5.12 eV for interstitial Ti (4+), −5.56 eV for interstitial Ti (5+, spin 1/2), −6.50 eV for Ti on O (6+), −3.34 eV for interstitial Hf (4+), −3.78 eV for interstitial Hf (5+, spin 1/2), −4.52 eV for Hf on O (6+), −3.52 eV for Ti on O (5+, spin 1/2), −1.87 eV for interstitial Ti (3+, spin 1/2), −1.57 eV for Hf on O (5+, spin 1/2), −0.31 eV for Ti on O (4+, spin 1), 0.22 eV for interstitial Hf (3+, spin 1/2), 1.89 eV for Hf on O (4+, spin 1), 1.00 eV for the O vacancy (+, spin 1/2), 3.12 eV for Ti on O (3+, spin 1/2), 5.45 eV for Hf on O (3+, spin 1/2), 6.74 eV for Ti on O (2+), 9.67 eV for Hf on O (2+), 6.42 eV for O on Ti (+, spin 1/2) and 7.64 eV for O on Hf (+, spin 3/2). Around the O vacancy (2+), its nearest Ti (at first 1.84 Å away) moves about 0.3 Å outwards, and its 2 nearest Hf (at first 2.11 to 2.20 Å away) move about 0.2 Å outwards.", "n-type limit: 0.11 eV, counted from the conduction-band bottom into the gap. With the Fermi level there, the Hf vacancy (4−) costs nothing. By HSE06's edges that is too near the edge to tell whether n-type doping is hindered. This is with chemical potentials, counted from the elements at 0 K, of −3.40 eV for Hf, −1.98 eV for Ti and −4.00 eV for O, in equilibrium with solid HfO₂ from the Materials Project, solid TiO₂ from the Materials Project and solid Ti₅O₉.", "In that growth, with the Fermi level at the conduction-band bottom, the formation energies, in the order in which the acceptors would pin it, are −0.46 eV for the Hf vacancy (4−), 0.49 eV for the Ti vacancy (4−), 1.12 eV for O on Ti (6−), 1.49 eV for O on Ti (7−, spin 1/2), 1.39 eV for O on Hf (6−), 0.61 eV for interstitial O (2−), 3.43 eV for O on Hf (5−, spin 1/2), 3.90 eV for O on Ti (5−, spin 1/2), 3.47 eV for the Ti vacancy (3−, spin 1/2), 3.91 eV for the Hf vacancy (3−, spin 1/2), 5.69 eV for O on Hf (4−), 6.11 eV for O on Ti (4−), 7.47 eV for O on Hf (3−, spin 1/2), 8.30 eV for O on Ti (3−, spin 1/2), 3.66 eV for interstitial O (−, spin 1/2), 10.18 eV for O on Hf (2−), 10.33 eV for O on Ti (2−), 13.26 eV for O on Ti (−, spin 1/2) and 13.37 eV for O on Hf (−, spin 1/2). Where a defect costs more at a greater charge, by these energies it never takes that charge with the Fermi level in the gap. For a lower form of O on Hf (4−) there is only a rough estimate from PBEsol, by which it would pin the Fermi level later. Around the Hf vacancy (4−), its 8 nearest O (at first 2.11 to 2.35 Å away) move about 0.2 Å outwards.", "O on Hf (2+) and O on Ti (2+) are left out, since each doesn't hold that charge here, and takes electrons from the valence band or from distant atoms. Hf on O (2−), Hf on O (−), Ti on O (2−) and Ti on O (−) are left out, since each doesn't hold that charge here, and gives electrons to the conduction band or to distant atoms. Whether a defect holds a charge was tested only in PBEsol or r²SCAN, so a state that is left out might be held with the Fermi level between r²SCAN's band edge and HSE06's. The n-type limit lies beyond r²SCAN's own band edge, so such a state could pin the Fermi level sooner. Ti on Hf wasn't calculated, being neutral at the ions' usual charges. But such an added ion may take another charge, so a limit may be too hopeful. A hole or an electron in a wide orbital that is made of a band's own states is taken to move with that band's edge from r²SCAN to HSE06. The formation energies above include that change, which is 0.69 eV for the Hf vacancy (3−, spin 1/2) and 0.63 eV for O on Ti (7−, spin 1/2).", "A self-trapped electron in the perfect crystal, which isn't counted here, costs nothing with the Fermi level 0.55 eV below the conduction-band bottom, so by this method it pins the Fermi level there first."]}, "run_times": {"this_property": ["Our DFT code, r²SCAN single point (12 atoms, 90 k-points): 10 s on 4 vCPUs (AMD EPYC).", "Our DFT code, HSE06 single point with band energies (12 atoms, 40 k-points, bands at 5 k-points): 46 s on 16 vCPUs (AMD EPYC).", "Our DFT code, r²SCAN single point with band energies (12 atoms, 160 k-points, bands at 4 k-points): 12 s on 4 vCPUs (AMD EPYC).", "Our DFT code, r²SCAN DFPT Γ-point phonons, permittivity and Born charges with their ground state (12 atoms, 90 k-points, further k-points of its own for the field's response): 23 s on 16 vCPUs (AMD EPYC).", "pydefect, finite-size charge corrections, 121 runs: 2 to 4 s each on 4 vCPUs, summing to 5.3 min.", "Its runs, timed or not, include those on the perfect crystal, and any on an element, but not those behind its hull of competing phases."]}}